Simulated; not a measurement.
{"formula": "GaAs", "crystal": "GaAs", "space_group": "F-43m", "property": "how much a point defect lowers the lattice thermal conductivity", "of": {"defect": "Au on Ga's site", "site": "4a (0, 0, 0)", "charge": -2, "unpaired_electrons": 0, "guest's_distance_from_that_site_in_r²SCAN_Å": 0.01, "masses_amu": {"Au": 197.0, "Ga": 69.7}, "1e20_per_cm3_as_percent_of_the_atoms": 0.23}, "series": ["Defects on Ga's site in GaAs, at a charge of −2, as scatterers of heat", "Au on Ga's site in GaAs, at each charge, as a scatterer of heat", "Au on Ga's site in different crystals, at a charge of −2, as a scatterer of heat"], "method": {"programs": "VASP 6.6.1 for the forces, phono3py 4.13 for three-phonon scattering and the Boltzmann equation, FourPhonon 1.3 for four-phonon scattering, and our own scripts for the sum over the three lowest branches, isotope scattering (by Tamura's formula), relaxations, force constants and T-matrix", "steps": ["The defect's spin and starting structure were taken from a separate search of ours in VASP, among several structures. By that search's energies in r²SCAN, set against HSE06's band edges, this is its stable charge for Fermi levels from 0.88 to 1.36 eV above the valence-band top, in a gap of 1.36 eV.", "It was relaxed in r²SCAN in supercells of 64 and 216 sites, and from r²SCAN's structure in HSE06 and in PBEsol in 64, each at that method's own lattice constants, in a uniform background charge. Since one k-point can distort a defect in the small supercell, r²SCAN relaxed it there with 4 symmetric ones, and the force that one alone then leaves was taken out of the other two methods' relaxations. Its distances and stretching constants are given for the large supercell in r²SCAN, and for the small one in the other two.", "In each of those, force constants were calculated for the guest and its first neighbours, and for any far-moved or spin-bearing atoms and their neighbours, by moves of ±0.02 Å, with symmetry used for equivalent atoms. In r²SCAN's small supercell that was done for the nearest 17 atoms, out to about the second neighbours, and every method takes the outer ones' part from there. HSE06 and PBEsol take the change from the small supercell to the large one from r²SCAN. Further out, to about 11 Å, the change in the force constants comes from the defect's strain and the pure crystal's third-order constants.", "Each phonon's rate of scattering is the T-matrix's, which holds to all orders for one defect in an endless crystal (after Mingo and others, 2010). It's averaged over the defect's orientations, multiplied by the concentration, and added to the phonon's other rates. A rate that is given for a frequency is a weighted mean over the phonons within about 12% of it, each scaled to it as the fourth power (or within about 20% and as the square, for the pure crystal's). So near a sharp resonance it can be far from the rate at that very frequency. Mass and bonds interfere, so their separate parts don't add up to the whole. A resonance here is a frequency at which one scattering channel's phase shift rises through an odd multiple of π/2, where that channel scatters as strongly as it can. It may be sharp or very broad, and is counted only if the shift goes on by at least 0.1π before it falls back. The shifts are found with the crystal's spectrum smoothed over about 0.2% of its highest frequency, so a resonance that needs a sharper feature of that spectrum, such as a flat band's edge, isn't counted. In 200 tests on coarser grids of frequencies and wavevectors, 96% gave the same result within 3%. In the others the lowest resonance moved by up to 60%, or was found on only one grid.", "The pure crystal was relaxed in each method, at 0 K and with no thermal expansion. HSE06's was relaxed in r²SCAN with the hybrid's change in the forces and stress added, as found in a supercell of 64 atoms.", "Its harmonic force constants come from moving each atom by ±0.02 Å, in r²SCAN in a supercell of 216 atoms. HSE06's and PBEsol's are those, plus the method's own difference from r²SCAN in 64 atoms. Each supercell has one k-point, away from Γ, and a cutoff of 420 eV. The host's Ga has its d shell in the PAW core. The dipoles' long-range part has VASP's Born charges in PBEsol, and the electronic permittivity in r²SCAN from our DFT code. It's multiplied by 1.01 in HSE06 and 0.88 in PBEsol, as fitted to their distant force constants.", "Its third- and fourth-order constants were fitted to the forces in small, randomly shaken supercells, in r²SCAN and in PBEsol. HSE06 has no fit of its own. It takes r²SCAN's, with the third order multiplied by 1.03, the ratio of the two methods' cubic forces in one shaken supercell.", "The conductivity is the lattice's alone, with three-phonon, four-phonon and natural isotope scattering, and is a mean over directions unless one is named. Relaxation times were summed over a mesh of 29,791 wavevectors, except in the three lowest branches, which our own script summed over 6,000 distinct ones that crowd towards Γ. There the three- and four-phonon rates are interpolated, with the three-phonon ones near Γ calculated on meshes two and four times as fine. For longer waves than were calculated, both are taken to fall as the square of the frequency. What the full solution of the Boltzmann equation adds to the relaxation times' result was taken from a mesh of 9,261 wavevectors, and the tunnelling between branches was added."], "known_error": "This method missed our pass mark against measurements at 300 K. For 11 impurities that give few free carriers, r²SCAN's added thermal resistivity is typically off by a factor of 1.6, either way, where the mark was 1.5. The worst three are off by 2.5 to 3, and the conductivity itself typically by 22%. Of 21 pairs of their samples that differ clearly, 15 are in the right order. A twelfth impurity gave no result. It's much worse for dopants that give free carriers. For five in Si, 3C-SiC and GaN, the measured added resistivity is typically four times r²SCAN's, and can be far more, probably because the carriers' own scattering is left out. So these values aren't those of a crystal with that many free carriers. The change in the force constants is cut off beyond the nearest atoms, in every method alike. Against r²SCAN's own forces for a frozen sound wave, on ten dopants, that put the bonds' part of the scattering off by about 10% in the middle of the acoustic band, and by a typical factor of 1.5 (2.7 at worst) at the lowest frequencies tested, either way. Against published calculations of 12 defects, r²SCAN's added resistivity is within 40% for nine. For three shallow dopants it's about two to four times smaller than theirs, which we haven't explained."}, "results": {"r²SCAN": {"mean_conductivity_at_300_K_without_free_carriers_W_per_m_K": {"pure": 43.2, "1e17 per cm³": 42.9, "1e18 per cm³": 41.5, "1e19 per cm³": 35.9, "1e20 per cm³": 22.2, "1e21 per cm³": 9.13}, "defects_per_cm3_that_lower_it_by": {"a tenth": 4.1e+18, "half": 1.1e+20}, "with_1e20_defects_per_cm3": {"fall_at_300_K_percent": 49, "added_thermal_resistivity_at_300_K_m_K_per_kW": 22, "conductivity_at_300_K_with_part_of_the_scattering_W_per_m_K": {"the change of mass alone": 26.5, "the change of the bonds alone": 27.5}, "other_conductivities_W_per_m_K": {"at 200 K": {"pure": 70.5, "with_defects": 30.3}, "at 400 K": {"pure": 30.7, "with_defects": 17.7}, "at 600 K": {"pure": 19.0, "with_defects": 12.5}, "with boundaries that limit free paths to 20 nm, at 300 K": {"pure": 7.19, "with_defects": 5.42}, "with boundaries that limit free paths to 100 nm, at 300 K": {"pure": 16.6, "with_defects": 10.2}, "with boundaries that limit free paths to 1000 nm, at 300 K": {"pure": 31.2, "with_defects": 15.6}}, "below_which_half_of_the_heat_is_carried_by_relaxation_times_at_300_K": {"frequency_THz": {"pure": 1.8}, "free_path_nm": {"pure": 190}}, "mean_scattering_rates_of_phonons_at_300_K_per_ns": {"0.5 THz": {"by_the_defects": 0.082, "by_their_mass_alone": 0.04, "by_their_bonds_alone": 0.02, "in_the_pure_crystal": 2.2}, "1 THz": {"by_the_defects": 12, "by_their_mass_alone": 1.1, "by_their_bonds_alone": 0.52, "in_the_pure_crystal": 4.8}, "1.5 THz": {"by_the_defects": 38, "by_their_mass_alone": 24, "by_their_bonds_alone": 27, "in_the_pure_crystal": 9.0}, "2 THz": {"by_the_defects": 40, "by_their_mass_alone": 63, "by_their_bonds_alone": 62, "in_the_pure_crystal": 30}, "3 THz": {"by_the_defects": 63, "by_their_mass_alone": 25, "by_their_bonds_alone": 57, "in_the_pure_crystal": 49}, "4 THz": {"by_the_defects": 17, "by_their_mass_alone": 9.1, "by_their_bonds_alone": 3.1, "in_the_pure_crystal": 85}}}, "lowest_resonance": {"frequency_THz": 1.2}, "the_guest's_neighbours": [{"to": "4 As", "distance_Å": 2.49, "stretching_constant_eV_per_Å2": 5.1}], "Ga's_neighbours_in_the_pure_crystal": [{"to": "4 As", "distance_Å": 2.46, "stretching_constant_eV_per_Å2": 5.9}], "principal_stiffnesses_against_moving_that_atom_alone_eV_per_Å2": {"Au": [6.1, 6.1, 6.1], "Ga in the pure crystal": [9.6, 9.6, 9.6]}}, "HSE06": {"mean_conductivity_at_300_K_without_free_carriers_W_per_m_K": {"pure": 46.9, "1e17 per cm³": 46.7, "1e18 per cm³": 45.1, "1e19 per cm³": 38.7, "1e20 per cm³": 23.7, "1e21 per cm³": 9.77}, "defects_per_cm3_that_lower_it_by": {"a tenth": 3.8e+18, "half": 1e+20}, "with_1e20_defects_per_cm3": {"fall_at_300_K_percent": 50, "added_thermal_resistivity_at_300_K_m_K_per_kW": 21, "conductivity_at_300_K_with_part_of_the_scattering_W_per_m_K": {"the change of mass alone": 28.2, "the change of the bonds alone": 30.3}, "other_conductivities_W_per_m_K": {"at 200 K": {"pure": 76.5, "with_defects": 32.3}, "at 400 K": {"pure": 33.4, "with_defects": 18.9}, "at 600 K": {"pure": 20.8, "with_defects": 13.4}, "with boundaries that limit free paths to 20 nm, at 300 K": {"pure": 7.42, "with_defects": 5.56}, "with boundaries that limit free paths to 100 nm, at 300 K": {"pure": 17.3, "with_defects": 10.5}, "with boundaries that limit free paths to 1000 nm, at 300 K": {"pure": 33.3, "with_defects": 16.3}}, "below_which_half_of_the_heat_is_carried_by_relaxation_times_at_300_K": {"frequency_THz": {"pure": 1.8}, "free_path_nm": {"pure": 220}}, "mean_scattering_rates_of_phonons_at_300_K_per_ns": {"0.5 THz": {"by_the_defects": 0.073, "by_their_mass_alone": 0.038, "by_their_bonds_alone": 0.018, "in_the_pure_crystal": 1.9}, "1 THz": {"by_the_defects": 7.1, "by_their_mass_alone": 1.0, "by_their_bonds_alone": 0.42, "in_the_pure_crystal": 4.4}, "1.5 THz": {"by_the_defects": 62, "by_their_mass_alone": 20, "by_their_bonds_alone": 12, "in_the_pure_crystal": 7.9}, "2 THz": {"by_the_defects": 38, "by_their_mass_alone": 69, "by_their_bonds_alone": 72, "in_the_pure_crystal": 27}, "3 THz": {"by_the_defects": 61, "by_their_mass_alone": 25, "by_their_bonds_alone": 55, "in_the_pure_crystal": 50}, "4 THz": {"by_the_defects": 14, "by_their_mass_alone": 7.9, "by_their_bonds_alone": 2.6, "in_the_pure_crystal": 70}}}, "lowest_resonance": {"frequency_THz": 1.3}, "the_guest's_neighbours": [{"to": "4 As", "distance_Å": 2.49, "stretching_constant_eV_per_Å2": 5.3}], "Ga's_neighbours_in_the_pure_crystal": [{"to": "4 As", "distance_Å": 2.45, "stretching_constant_eV_per_Å2": 6.1}], "principal_stiffnesses_against_moving_that_atom_alone_eV_per_Å2": {"Au": [6.3, 6.3, 6.3], "Ga in the pure crystal": [10.0, 10.0, 10.0]}}, "PBEsol": {"mean_conductivity_at_300_K_without_free_carriers_W_per_m_K": {"pure": 36.9, "1e17 per cm³": 36.8, "1e18 per cm³": 35.7, "1e19 per cm³": 31.1, "1e20 per cm³": 20.0, "1e21 per cm³": 8.81}, "defects_per_cm3_that_lower_it_by": {"a tenth": 4.6e+18, "half": 1.3e+20}, "with_1e20_defects_per_cm3": {"fall_at_300_K_percent": 46, "added_thermal_resistivity_at_300_K_m_K_per_kW": 23, "conductivity_at_300_K_with_part_of_the_scattering_W_per_m_K": {"the change of mass alone": 23.2, "the change of the bonds alone": 24.6}, "other_conductivities_W_per_m_K": {"at 200 K": {"pure": 61.0, "with_defects": 27.9}, "at 400 K": {"pure": 26.2, "with_defects": 15.8}, "at 600 K": {"pure": 16.1, "with_defects": 11.0}, "with boundaries that limit free paths to 20 nm, at 300 K": {"pure": 6.14, "with_defects": 4.77}, "with boundaries that limit free paths to 100 nm, at 300 K": {"pure": 13.6, "with_defects": 8.84}, "with boundaries that limit free paths to 1000 nm, at 300 K": {"pure": 25.8, "with_defects": 13.6}}, "below_which_half_of_the_heat_is_carried_by_relaxation_times_at_300_K": {"frequency_THz": {"pure": 1.6}, "free_path_nm": {"pure": 250}}, "mean_scattering_rates_of_phonons_at_300_K_per_ns": {"0.5 THz": {"by_the_defects": 0.11, "by_their_mass_alone": 0.051, "by_their_bonds_alone": 0.029, "in_the_pure_crystal": 1.9}, "1 THz": {"by_the_defects": 36, "by_their_mass_alone": 1.6, "by_their_bonds_alone": 0.87, "in_the_pure_crystal": 5.0}, "1.5 THz": {"by_the_defects": 27, "by_their_mass_alone": 54, "by_their_bonds_alone": 81, "in_the_pure_crystal": 11}, "2 THz": {"by_the_defects": 42, "by_their_mass_alone": 39, "by_their_bonds_alone": 51, "in_the_pure_crystal": 44}, "3 THz": {"by_the_defects": 57, "by_their_mass_alone": 23, "by_their_bonds_alone": 54, "in_the_pure_crystal": 70}, "4 THz": {"by_the_defects": 26, "by_their_mass_alone": 14, "by_their_bonds_alone": 4.3, "in_the_pure_crystal": 130}}}, "lowest_resonance": {"frequency_THz": 1.2}, "the_guest's_neighbours": [{"to": "4 As", "distance_Å": 2.47, "stretching_constant_eV_per_Å2": 5.7}], "Ga's_neighbours_in_the_pure_crystal": [{"to": "4 As", "distance_Å": 2.46, "stretching_constant_eV_per_Å2": 5.9}], "principal_stiffnesses_against_moving_that_atom_alone_eV_per_Å2": {"Au": [6.8, 6.8, 6.8], "Ga in the pure crystal": [9.3, 9.3, 9.3]}}}, "agreement": "At 300 K, 1e20 of these defects per cm³ lower the mean conductivity by 49% in r²SCAN, 50% in HSE06 and 46% in PBEsol. So the methods agree closely on the added resistivity, whose largest value is 1.09 times the smallest. Beside that of the Ga that it replaces, the guest's mean stiffness is 37% lower in r²SCAN, 37% lower in HSE06 and 27% lower in PBEsol. In every method the changes of mass and of the bonds scatter about equally. The lowest resonance is at 1.2 THz in r²SCAN, 1.3 THz in HSE06 and 1.2 THz in PBEsol.", "structure": {"host": {"cell_in_Å": {"r²SCAN": {"a": 5.672}, "HSE06": {"a": 5.667}, "PBEsol": {"a": 5.683}}, "sites_in_r²SCAN": [["Ga", "4a", 0.0, 0.0, 0.0], ["As", "4c", 0.25, 0.25, 0.25]], "starting_structure": "a measured one from the Crystallography Open Database"}, "the_guest's_place_in_r²SCAN_as_fractions_of_the_cell": [0.999, 0.999, 0.001], "nearby_atoms_in_r²SCAN_in_Å_from_the_guest_with_x_along_a_and_y_in_the_plane_of_a_and_b": [["Au", 0.0, 0.0, 0.0], ["As", -1.43, -1.43, 1.43], ["As", 1.44, 1.44, 1.44], ["As", -1.44, 1.44, -1.44], ["As", 1.44, -1.44, -1.44], ["Ga", -2.82, -2.82, 0.04], ["Ga", -0.04, -2.82, 2.82], ["Ga", -2.82, -0.04, 2.82], ["Ga", 2.83, 2.83, 0.05], ["Ga", -2.83, 0.06, -2.84], ["Ga", -0.05, 2.83, -2.83], ["Ga", 2.84, 0.06, 2.83], ["Ga", 2.84, -2.83, -0.06], ["Ga", 0.06, -2.83, -2.84], ["Ga", 2.83, -0.05, -2.83], ["Ga", -2.83, 2.84, -0.06], ["Ga", 0.06, 2.84, 2.83]]}, "notes": {"on all the methods": ["These values are for this defect alone, spread at random, with no clusters or precipitates. The higher concentrations may be far more than the crystal can dissolve.", "A charged defect comes with free carriers or with other defects that balance its charge, and their own scattering is left out, as is any heat that carriers conduct. For a shallow dopant, the free carriers can scatter more than the dopant does.", "The charge's pull on the ions is included only within the supercell. In 16 tests in r²SCAN, carrying it on to 11 Å by Coulomb's law typically raised the added resistivity by about 10% (from −4 to +21%), so it's probably a little low here, unless other charges screen that pull. The rates at the lowest frequencies typically rose by half, and at most nearly threefold, while some others fell. In 56 more tests it moved the lowest resonance by over 10% in about a tenth, and at most by a factor of two.", "Spin–orbit coupling is left out.", "In r²SCAN, the added resistivity at 1e20 per cm³ changes by 1.1% without the finest mesh of wavevectors, by relaxation times, and by 7.2% if the second neighbours' own force constants come from the strain alone.", "In the small supercell, one k-point leaves a force of up to 0.10 eV/Å in r²SCAN on the structure that was relaxed with several. So the defect feels its periodic images strongly there, and the other methods' differences from r²SCAN are less sure.", "The pure crystal's own force constants and scattering rates were calculated once beforehand, in 113 core-hours, which the runs below leave out.", "VASP prints its BRMIX warning once in a charged cell's first, rough run, since that starts from neutral atoms' density. That one is harmless."], "on PBEsol": ["Left free, it lost some of the symmetry of r²SCAN's structure in the small supercell, but gained under 1 meV by that. The single k-point lacks that symmetry too and is the likely cause, so it was relaxed again with the symmetry held, and that is the structure used."]}, "run_times": ["r²SCAN relaxation in VASP, 2 runs (64 to 216 atoms): 319 to 1,051 s each on 32 vCPUs (AMD EPYC).", "r²SCAN relaxation in VASP (64 atoms): 75 s on 16 vCPUs (Intel Xeon).", "r²SCAN force constants in VASP (64 atoms): 700 s on 16 vCPUs (Intel Xeon).", "the change in the force constants, and the supercell's stability, 4 runs: 1 to 2 s each on 4 vCPUs (AMD EPYC, Intel Xeon).", "r²SCAN force constants in VASP, 2 runs (216 atoms): 1,233 to 1,615 s each on 32 vCPUs (AMD EPYC).", "the T-matrix, and the Boltzmann equation in phono3py, 3 runs: 288 to 298 s each on 16 vCPUs (AMD EPYC, Intel Xeon).", "the scattering's phase shifts, for any resonances, 3 runs: 79 to 89 s each on 16 vCPUs (AMD EPYC, Intel Xeon).", "HSE06 relaxation in VASP (64 atoms): 358 s on 16 vCPUs (Intel Xeon).", "HSE06 force constants in VASP (64 atoms): 1,173 s on 16 vCPUs (Intel Xeon).", "PBEsol relaxation in VASP, 2 runs (64 atoms): 93 to 124 s each on 16 vCPUs (AMD EPYC).", "PBEsol force constants in VASP (64 atoms): 178 s on 16 vCPUs (AMD EPYC)."]}